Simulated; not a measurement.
{"series": "Guests making the same hops into vacancies of amorphous TaN, in which only the guest changes", "guest": "Zr", "host": "amorphous TaN", "what": "One Zr atom on a site of Ta, hopping into a vacancy of that site's element beside it. A real glass needn't diffuse by vacancies, which can close up, above all when it's warm.", "method": "Plane-wave PAW DFT in our DFT code, in neutral cells at the host's own lattice, with a Gaussian smearing of 0.1 eV and no vibrational terms. r²SCAN relaxed the atoms to about 0.025 eV/Å, and ran climbing-image elastic bands to 0.06, at the one k-point (¼, ¼, ¼) and without the program's default test that a top has only one unstable direction. Its energies are single points with a search for lower electronic states, on a shifted 2×2×2 mesh, with a smooth cutoff centred on 510 eV, and are extrapolated to no smearing. PBEsol and RPBE have the same structures, scaled to the host's volume in that functional, with no relaxation or search of their own, so a very low barrier can come out negative. They start from r²SCAN's state, or for a foreign guest from V to Ni afresh, with a moment on it.", "search": "The learned potential PET-MAD-S 1.6 tried 24 random vacancies, each with up to three of its nearest like atoms. 23 stayed open at both ends of a hop with a barrier, and each took its easiest such hop. r²SCAN ran 12 of them for the host's own atom, and these are among those that it confirmed. So they aren't a fair sample of all its sites, and probably favour that atom over a guest. A guest starts from that atom's band. The potential also relaxed three bowed paths for it, and r²SCAN ran the lowest that went another way, if that was about as low. Other neighbours' hops, and the vacancy's way back round the guest, weren't tried.", "definitions": "The substitution energy is that of exchanging a host atom for the guest, with both elements as reservoirs. It and the binding count from any lower state to which the host relaxed once its atom was put back (host_settled_by_eV). A vacancy's formation energy is against its own element too. The binding is positive where the guest makes the vacancy cheaper to form. The barrier is the path's top over its start. The activation over the host's own atom is the guest's barrier, less that atom's on the same hop and less the binding. An element's reference is its crystal, relaxed in each functional: hexagonal close-packed Zr; body-centred cubic Ta. A rate is (kT/h) exp(−barrier/kT), with that prefactor assumed, for a guest that is already at the start. It ignores the hop back, and so is no rate of diffusion. Neighbours lie within 0.45 Å of the sum of the two covalent radii. Charges and volumes are Bader's, and are null where the program warned of unstable basins at or beside the guest, and for Be, whose charges proved erratic. Moments are Hirshfeld's, and in a host that is otherwise no magnet a small one on the cell alone may be an artefact. atoms_near lists those within 3.6 Å of the guest, by their x, y and z from it in Å. band is at the one k-point, and gives each image's distance of the guest from its start in Å, and its energy in eV. Of the other bands, an unfinished one was usually stopped as too high, so its top is no saddle, and one to no well ends under 0.05 eV below its top. band's_warnings are the program's own codes. estimated_change_at_a_relaxed_volume_eV comes from the pressures and the bulk modulus, and isn't included in any value.", "lab_check": "This sort of host hasn't been checked. In metallic glasses, changes between guests in the main method's mean activation over the host's own atom missed those in measured activation energies of diffusion by 105% of their size.", "known_errors": "Sites differ, and one guest's barriers in one host scatter by a median 60% of their mean. A missed path leaves a barrier too high. Twice as many bowed paths from another seed moved 48 barriers by a mean of 0.000 eV (0.0% of their mean size). Going from the one k-point to the mesh moved 1309 barriers of voids and vacancies by a mean of 0.05 eV (5% of their mean size), and a 3×3×3 mesh then moved 16 voids' barriers by a mean of 0.02 eV (1% of their mean size). VASP's r²SCAN, on the same structures, differed from 23 barriers by a mean of 0.005 eV (0.5% of their mean size). The test of a top's order left 13 voids' barriers unchanged, 12 of them in metallic glasses. Three more, in trial cells of nitrides, gave no comparison, as the repeat found a lower start. No larger cell was tried.", "the_host": {"cells": "3 periodic cells with no surface, chosen from four or five for a low energy and no strong Bragg peak, though so small a cell can be partly ordered or demixed. Learned potentials quenched them from the melt (NEP89, under 1 GPa, at about 600 K/ps; PET-MAD-S 1.6 at about 300 K/ps), with springs to keep hot anions from pairing. The learned PET-MAD-S 1.6 annealed each briefly and kept whichever of 430 or more local disturbances, swaps of unlike atoms among them, lowered it, and r²SCAN relaxed it to about zero stress. Such a glass can still settle further, and a deposited film can be more porous, less pure or crystalline.", "atoms_in_a_cell": {"N": 56, "Ta": 56}, "in_r²SCAN_without_spin": {"density_g_cm3": 13.41, "one_cell's_rough_bulk_modulus_GPa": 250, "states_at_the_Fermi_level_per_eV_and_atom": 0.26, "mean_Bader_charges_e": {"N": -1.7, "Ta": 1.7}}}, "over_the_hops": {"on_Ta_sites": {"substitution_energy_eV": {"count": 4, "mean": {"r²SCAN": -1.02, "PBEsol": -0.95, "RPBE": -0.99}, "r²SCAN's_range": [-1.15, -0.96], "r²SCAN's_standard_error": 0.04, "methods'_agreement_beyond_0.05_eV": {"on_each_member's_sign": {"agree": 4, "disagree": 0}, "on_each_pair's_order": {"agree": 2, "disagree": 0, "too_close_to_tell": 4}}}, "binding_to_the_vacancy_eV": {"count": 3, "mean": {"r²SCAN": 0.21, "PBEsol": 0.21, "RPBE": 0.13}, "r²SCAN's_range": [0.07, 0.3], "r²SCAN's_standard_error": 0.07, "methods'_agreement_beyond_0.05_eV": {"on_each_member's_sign": {"agree": 2, "disagree": 0, "too_close_to_tell": 1}, "on_each_pair's_order": {"agree": 2, "disagree": 1}}}, "barrier_eV": {"count": 4, "mean": {"r²SCAN": 0.94, "PBEsol": 0.96, "RPBE": 0.98}, "r²SCAN's_range": [0.79, 1.13], "r²SCAN's_standard_error": 0.07, "methods'_agreement_beyond_0.05_eV": {"on_each_member's_sign": {"agree": 4, "disagree": 0}, "on_each_pair's_order": {"agree": 3, "disagree": 1, "too_close_to_tell": 2}}}, "activation_over_the_host's_own_atom_eV": {"count": 3, "mean": {"r²SCAN": -0.64, "PBEsol": -0.67, "RPBE": -0.5}, "r²SCAN's_range": [-1.05, -0.4], "r²SCAN's_standard_error": 0.21, "methods'_agreement_beyond_0.05_eV": {"on_each_member's_sign": {"agree": 3, "disagree": 0}, "on_each_pair's_order": {"agree": 2, "disagree": 1}}}}}, "hops": [{"hop": 1, "cell": 1, "between_sites_of": "Ta", "barrier_eV": {"r²SCAN": 1.13, "PBEsol": 1.11, "RPBE": 1.1}, "end_over_start_eV": {"r²SCAN": 0.1, "PBEsol": 0.15, "RPBE": 0.16}, "substitution_energy_eV": {"r²SCAN": -1.15, "PBEsol": -1.02, "RPBE": -1.05}, "binding_to_the_vacancy_eV": {"r²SCAN": 0.26, "PBEsol": 0.22, "RPBE": 0.25}, "activation_over_the_host's_own_atom_eV": {"r²SCAN": -0.4, "PBEsol": -0.44, "RPBE": -0.4}, "barrier_of_the_host's_own_atom_eV": {"r²SCAN": 1.26, "PBEsol": 1.33, "RPBE": 1.25}, "vacancy's_formation_energy_with_no_guest_eV": {"r²SCAN": 1.42, "PBEsol": 1.67, "RPBE": 1.04}, "log10_of_the_hop's_rate_per_s": {"100 °C": {"r²SCAN": -2.4, "PBEsol": -2.1, "RPBE": -2.0, "spread": 0.4}, "400 °C": {"r²SCAN": 4.7, "PBEsol": 4.8, "RPBE": 4.9, "spread": 0.2}}, "in_r²SCAN": {"with_no_vacancy": {"distance_from_the_site_Å": 0.1, "neighbours": {"N": {"count": 6, "shortest_Å": 2.15, "mean_Å": 2.34}, "Ta": {"count": 11, "shortest_Å": 2.92, "mean_Å": 3.21}}, "charge_e": 1.84, "volume_Å³": 11.6, "moment_μB": 0.0}, "at_the_start": {"neighbours": {"N": {"count": 5, "shortest_Å": 2.1, "mean_Å": 2.2}, "Ta": {"count": 10, "shortest_Å": 2.91, "mean_Å": 3.26}}, "charge_e": 2.02, "volume_Å³": 12.0, "moment_μB": 0.0, "atoms_near": "N -1.30 -0.49 -1.58; N -1.00 1.73 0.74; N 1.88 1.19 0.09; N 1.37 -1.57 -0.88; N -1.30 -1.35 1.31; Ta 0.29 -2.80 0.76; Ta -2.37 0.46 1.73; N 1.77 -1.59 1.91; Ta 0.63 3.01 0.08; Ta -0.14 -2.09 -2.30; Ta 3.04 -0.91 0.31; Ta 0.27 -0.68 3.12; Ta -2.66 -1.85 -0.44; Ta 2.37 -0.48 -2.51; Ta -0.21 2.25 2.78"}, "at_the_top": {"neighbours": {"N": {"count": 5, "shortest_Å": 2.06, "mean_Å": 2.18}, "Ta": {"count": 9, "shortest_Å": 2.88, "mean_Å": 3.33}}, "charge_e": 2.19, "volume_Å³": 12.0, "moment_μB": 0.0}, "moving_most_across_the_top": "N, 2.1 Å from the guest", "at_the_end": {"neighbours": {"N": {"count": 5, "shortest_Å": 2.14, "mean_Å": 2.38}, "Ta": {"count": 9, "shortest_Å": 2.98, "mean_Å": 3.27}}, "charge_e": 1.86, "volume_Å³": 14.2, "moment_μB": 0.0}, "jump_Å": 2.55, "neighbours_left_behind": 11, "other_atoms_that_moved_over_1_Å": [], "band": [[0.0, 0.0], [0.1, 0.41], [0.3, 0.57], [0.4, 0.18], [0.6, 0.62], [1.0, 1.15], [1.4, 0.82], [1.6, 0.48], [1.7, 0.46], [2.3, 0.29], [2.5, 0.12]], "moved_with_spin": false, "rise_in_the_cell's_pressure_from_start_to_top_GPa": -0.18, "estimated_change_at_a_relaxed_volume_eV": {"barrier": 0.0}}}, {"hop": 2, "cell": 2, "between_sites_of": "Ta", "barrier_eV": {"r²SCAN": 0.87, "PBEsol": 0.87, "RPBE": 1.11}, "end_over_start_eV": {"r²SCAN": -1.04, "PBEsol": -1.03, "RPBE": -0.74}, "substitution_energy_eV": {"r²SCAN": -0.98, "PBEsol": -0.92, "RPBE": -0.94}, "binding_to_the_vacancy_eV": {"r²SCAN": 0.3, "PBEsol": 0.32, "RPBE": 0.2}, "activation_over_the_host's_own_atom_eV": {"r²SCAN": -1.05, "PBEsol": -1.06, "RPBE": -0.77}, "barrier_of_the_host's_own_atom_eV": {"r²SCAN": 1.63, "RPBE": 1.68}, "vacancy's_formation_energy_with_no_guest_eV": {"r²SCAN": 2.39, "PBEsol": 2.97, "RPBE": 1.88}, "log10_of_the_hop's_rate_per_s": {"100 °C": {"r²SCAN": 1.1, "PBEsol": 1.1, "RPBE": -2.1, "spread": 3.2}, "400 °C": {"r²SCAN": 6.6, "PBEsol": 6.6, "RPBE": 4.9, "spread": 1.7}}, "in_r²SCAN": {"with_no_vacancy": {"distance_from_the_site_Å": 0.0, "neighbours": {"N": {"count": 6, "shortest_Å": 2.08, "mean_Å": 2.26}, "Ta": {"count": 10, "shortest_Å": 3.02, "mean_Å": 3.21}}, "charge_e": 2.04, "volume_Å³": 11.0, "moment_μB": 0.0}, "at_the_start": {"neighbours": {"N": {"count": 6, "shortest_Å": 2.08, "mean_Å": 2.29}, "Ta": {"count": 10, "shortest_Å": 3.12, "mean_Å": 3.37}}, "charge_e": 2.21, "volume_Å³": 11.8, "moment_μB": 0.0, "atoms_near": "N -1.75 1.05 -0.42; N 1.52 -0.07 -1.42; N 1.59 0.87 1.22; N -1.14 -1.88 0.04; N -0.86 0.51 2.32; N 1.89 -1.77 0.76; Ta 3.11 -0.13 0.13; Ta 0.36 2.28 2.10; Ta 1.58 -0.82 2.63; Ta -1.78 -1.41 2.28; Ta 0.40 -3.11 0.93; Ta -1.26 3.03 -0.24; Ta -0.62 -2.70 -1.90; Ta -2.74 1.41 1.54; N 0.41 2.30 -2.54; N 0.75 3.45 0.34"}, "at_the_top": {"neighbours": {"N": {"count": 6, "shortest_Å": 2.07, "mean_Å": 2.45}, "Ta": {"count": 6, "shortest_Å": 2.93, "mean_Å": 3.24}}, "charge_e": 2.15, "volume_Å³": 13.0, "moment_μB": 0.0}, "moving_most_across_the_top": "the guest", "at_the_end": {"neighbours": {"N": {"count": 6, "shortest_Å": 2.08, "mean_Å": 2.26}, "Ta": {"count": 9, "shortest_Å": 3.16, "mean_Å": 3.34}}, "charge_e": 2.26, "volume_Å³": 11.6, "moment_μB": 0.0}, "jump_Å": 2.49, "neighbours_left_behind": 11, "other_atoms_that_moved_over_1_Å": [], "band": [[0.0, 0.0], [0.2, 0.2], [0.3, 0.17], [0.4, 0.57], [0.6, 0.5], [0.8, 0.48], [1.5, 0.89], [2.0, 0.29], [2.4, -0.64], [2.5, -1.0], [2.5, -0.99]], "moved_with_spin": false, "rise_in_the_cell's_pressure_from_start_to_top_GPa": -1.87, "estimated_change_at_a_relaxed_volume_eV": {"barrier": 0.0}}}, {"hop": 3, "cell": 2, "between_sites_of": "Ta", "barrier_eV": {"r²SCAN": 0.79, "PBEsol": 0.84, "RPBE": 0.71}, "end_over_start_eV": {"r²SCAN": -1.09, "PBEsol": -1.03, "RPBE": -1.0}, "substitution_energy_eV": {"r²SCAN": -1.0, "PBEsol": -0.91, "RPBE": -1.06}, "binding_to_the_vacancy_eV": {"r²SCAN": 0.07, "PBEsol": 0.08, "RPBE": -0.05}, "activation_over_the_host's_own_atom_eV": {"r²SCAN": -0.48, "PBEsol": -0.51, "RPBE": -0.34}, "barrier_of_the_host's_own_atom_eV": {"r²SCAN": 1.21, "PBEsol": 1.28, "RPBE": 1.1}, "vacancy's_formation_energy_with_no_guest_eV": {"r²SCAN": 2.35, "PBEsol": 2.76, "RPBE": 1.87}, "log10_of_the_hop's_rate_per_s": {"100 °C": {"r²SCAN": 2.2, "PBEsol": 1.5, "RPBE": 3.3, "spread": 1.8}, "400 °C": {"r²SCAN": 7.2, "PBEsol": 6.8, "RPBE": 7.9, "spread": 1.1}}, "in_r²SCAN": {"with_no_vacancy": {"distance_from_the_site_Å": 0.1, "neighbours": {"N": {"count": 6, "shortest_Å": 2.11, "mean_Å": 2.27}, "Ta": {"count": 10, "shortest_Å": 2.84, "mean_Å": 3.17}}, "charge_e": 1.93, "volume_Å³": 11.3, "moment_μB": 0.0}, "at_the_start": {"neighbours": {"N": {"count": 6, "shortest_Å": 2.04, "mean_Å": 2.27}, "Ta": {"count": 9, "shortest_Å": 2.88, "mean_Å": 3.2}}, "charge_e": 2.06, "volume_Å³": 11.3, "moment_μB": 0.0}, "at_the_top": {"neighbours": {"N": {"count": 5, "shortest_Å": 1.99, "mean_Å": 2.33}, "Ta": {"count": 8, "shortest_Å": 2.8, "mean_Å": 3.28}}, "charge_e": 2.05, "volume_Å³": 12.9, "moment_μB": 0.0}, "moving_most_across_the_top": "the guest", "at_the_end": {"neighbours": {"N": {"count": 5, "shortest_Å": 2.06, "mean_Å": 2.25}, "Ta": {"count": 10, "shortest_Å": 3.13, "mean_Å": 3.29}}, "charge_e": 2.14, "volume_Å³": 12.0, "moment_μB": 0.0}, "jump_Å": 2.67, "neighbours_left_behind": 10, "other_atoms_that_moved_over_1_Å": [], "band": [[0.0, 0.0], [0.2, 0.11], [0.5, 0.5], [0.9, 0.81], [1.5, 0.05], [1.8, -0.26], [1.8, -0.22], [2.2, -0.55], [2.5, -0.92], [2.7, -1.04]], "moved_with_spin": false, "rise_in_the_cell's_pressure_from_start_to_top_GPa": 0.4, "estimated_change_at_a_relaxed_volume_eV": {"barrier": -0.02}}}, {"hop": 4, "cell": 3, "between_sites_of": "Ta", "no_binding": "Beside the vacancy the guest led to an arrangement that is lower for the host's own atom too, and that gain would count as binding.", "doubts": ["Some of these results are doubtful; see the notes after them."], "barrier_eV": {"r²SCAN": 0.96, "PBEsol": 1.02, "RPBE": 1.02}, "substitution_energy_eV": {"r²SCAN": -0.96, "PBEsol": -0.93, "RPBE": -0.93}, "barrier_of_the_host's_own_atom_eV": {"r²SCAN": 2.21, "PBEsol": 2.28, "RPBE": 2.02}, "vacancy's_formation_energy_with_no_guest_eV": {"PBEsol": 2.16, "RPBE": 1.32}, "log10_of_the_hop's_rate_per_s": {"100 °C": {"r²SCAN": -0.1, "PBEsol": -0.9, "RPBE": -0.9, "spread": 0.8}, "400 °C": {"r²SCAN": 6.0, "PBEsol": 5.5, "RPBE": 5.5, "spread": 0.5}}, "in_r²SCAN": {"with_no_vacancy": {"distance_from_the_site_Å": 0.1, "neighbours": {"N": {"count": 5, "shortest_Å": 2.14, "mean_Å": 2.34}, "Ta": {"count": 12, "shortest_Å": 2.9, "mean_Å": 3.2}}, "charge_e": 1.57, "volume_Å³": 13.1, "moment_μB": 0.0}, "at_the_start": {"neighbours": {"N": {"count": 6, "shortest_Å": 2.23, "mean_Å": 2.35}, "Ta": {"count": 10, "shortest_Å": 2.95, "mean_Å": 3.25}}, "charge_e": 1.94, "volume_Å³": 13.3, "moment_μB": 0.0, "atoms_near": "N 0.92 -2.04 0.01; N -1.54 0.60 -1.59; N 0.03 -0.74 2.18; N 2.12 0.38 0.89; N 1.15 0.29 -2.06; N -2.07 0.72 1.28; Ta -0.58 1.13 2.67; Ta 1.41 -1.66 -2.01; Ta -3.03 -0.04 -0.44; Ta 2.77 1.05 -0.95; Ta -2.07 -1.28 2.10; N -0.56 -2.45 -2.12; Ta 2.99 -1.48 0.44; Ta 1.88 2.41 1.43; N -0.15 2.98 1.70; Ta 0.92 -2.61 2.06; Ta 1.99 -0.14 2.84; Ta -1.55 -0.81 -3.09; N 1.96 2.93 -0.57"}, "at_the_top": {"neighbours": {"N": {"count": 6, "shortest_Å": 2.18, "mean_Å": 2.41}, "Ta": {"count": 10, "shortest_Å": 2.87, "mean_Å": 3.4}}, "charge_e": 2.11, "volume_Å³": 13.0, "moment_μB": 0.0, "atoms_near": "N -1.46 -0.23 -1.60; N 1.25 -0.48 -1.86; N -1.86 -0.20 1.32; N 0.13 1.80 1.58; N 2.18 -0.50 0.91; N 0.24 -1.72 2.27; Ta -0.35 0.11 2.84; Ta -2.86 -0.97 -0.40; N 2.19 2.08 -0.52; Ta 2.24 1.53 1.50; Ta 2.99 0.16 -0.87; N 1.13 -2.99 0.04; N -1.84 2.62 -0.45; Ta 1.52 -2.44 -1.87; Ta -1.42 1.25 -2.98; Ta -1.80 -2.22 2.14; N 0.07 2.48 -2.60"}, "moving_most_across_the_top": "the guest", "jump_Å": 2.47, "neighbours_left_behind": 11, "other_atoms_that_moved_over_1_Å": [], "band": [[0.0, 0.0], [0.3, 0.43], [0.9, 1.0], [1.6, 0.1], [2.1, -0.65], [2.2, -0.71], [2.2, -0.43], [2.2, -0.08], [2.3, -0.02], [2.4, -0.08], [2.5, -0.18]], "band's_warnings": ["neb_end_point"], "moved_with_spin": false, "rise_in_the_cell's_pressure_from_start_to_top_GPa": -0.37, "estimated_change_at_a_relaxed_volume_eV": {"barrier": 0.03}}, "notes_on_the_results": {"doubts": ["Between its ends the band dips 0.5 eV below both, so the barrier isn't that of leaving the lowest state on the way."]}}], "run_times": ["r²SCAN relaxations and elastic bands in our DFT code, for a hop into a vacancy, 4 runs (111 atoms): 43 to 79 s each on one H200.", "searches for lower electronic states, and single points in r²SCAN, PBEsol and RPBE, in our DFT code, 5 runs (111 to 112 atoms): 43 to 142 s each on one H200.", "a search for paths on the learned potential PET-MAD-S 1.6, 4 runs (111 atoms): 881 to 1,116 s each on 4 vCPUs (AMD EPYC).", "r²SCAN relaxations and elastic bands in our DFT code, for a hop into a vacancy, 4 runs (111 atoms): 530 to 4,173 s each on 16 vCPUs (AMD EPYC, AMD EPYC 9755, Intel Xeon).", "searches for lower electronic states, and single points in r²SCAN, PBEsol and RPBE, in our DFT code, 8 runs (111 to 112 atoms): 1,049 to 12,054 s each on 16 vCPUs (AMD EPYC, AMD EPYC 9755, Intel Xeon).", "r²SCAN relaxations in our DFT code, of a guest on the host's site, 4 runs (112 atoms): 193 to 276 s each on 8 vCPUs (AMD EPYC).", "r²SCAN relaxation of an element's crystal in our DFT code, 2 runs (1 to 2 atoms): 11 to 12 s each on 8 vCPUs (AMD EPYC).", "PBEsol relaxation of an element's crystal in our DFT code, 2 runs (1 to 2 atoms): 8 s each on 8 vCPUs (AMD EPYC).", "RPBE relaxation of an element's crystal in our DFT code, 2 runs (1 to 2 atoms): 9 s each on 8 vCPUs (AMD EPYC).", "searches for lower electronic states, and single points in r²SCAN, PBEsol and RPBE, in our DFT code, 2 runs (112 atoms): 44 s each on one H100."]}